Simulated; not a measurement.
{"material": "amorphous Al₇₃Hf₂₀Y₇ oxide", "nominal_atomic_percent": {"Al": 28.08, "Hf": 7.69, "O": 61.54, "Y": 2.69}, "how_its_cells_were_made": "The learned potential PET-MAD-S 1.6 cooled 6 melts of about 100 atoms (starting temperature 3200 to 4300 K) at 70 to 95 K/ps, with its pressure corrected to DFT's, to 45% of their starting temperature, and then to 300 K in a few ps. VASP, in r²SCAN+rVV10 without spin, then relaxed each glass's atoms and volume at 0 K. Springs kept the hot anions from pairing. So fast a quench leaves more disorder than a real glass has, and the composition may really crystallise or unmix.", "cell": "Number 1 of 6. One cell's values scatter about the glass's.", "atoms_in_the_cell": {"Al": 29, "Hf": 8, "O": 64, "Y": 3}, "structure": {"method": "A learned potential's quench, last relaxed in r²SCAN+rVV10 by our DFT code.", "cubic_cell_side_angstrom": 10.573, "positions_angstrom": {"Al": [[7.59, 3.45, 5.43], [6.99, 2.93, 2.72], [4.28, 0.07, 7.24], [1.44, 7.36, 10.24], [4.94, 9.85, 3.02], [7.66, 5.45, 0.92], [10.57, 7.34, 7.71], [2.1, 5.34, 7.98], [5.09, 2.85, 4.82], [8.06, 6.87, 5.77], [4.44, 6.2, 0.72], [3.98, 8.11, 8.75], [2.43, 3.84, 0.26], [0.03, 10.47, 4.41], [6.85, 2.83, 10.28], [2.21, 6.11, 2.2], [5.04, 5.41, 6.46], [10.29, 7.66, 3.83], [7.9, 0.37, 8.91], [9.79, 2.44, 4.1], [0.64, 10.08, 1.23], [9.28, 1.8, 0.9], [10.49, 10.26, 7.5], [8.14, 10.33, 2.51], [10.32, 4.14, 9.72], [1.27, 1.5, 9.5], [5.34, 5.71, 3.41], [6.04, 8.76, 0.2], [7.62, 7.54, 2.73]], "Hf": [[7.6, 0.11, 5.59], [10.25, 4.65, 6.09], [5.58, 8.18, 5.52], [2.15, 1.96, 6.39], [4.52, 3.32, 8.75], [7.75, 5.56, 8.26], [2.33, 1.72, 3.13], [10.15, 4.74, 2.46]], "O": [[1.42, 4.72, 9.52], [3.85, 5.71, 2.47], [0.84, 8.81, 7.37], [6.1, 6.29, 1.72], [5.8, 3.83, 6.14], [2.75, 2.51, 1.42], [10.21, 2.58, 2.29], [9.48, 4.48, 8.22], [8.13, 5.01, 6.13], [9.63, 6.52, 4.98], [9.47, 10.08, 8.89], [10.51, 6.99, 9.41], [5.62, 3.89, 3.46], [0.28, 4.04, 4.27], [9.21, 2.77, 5.8], [0.5, 8.44, 0.74], [7.58, 1.46, 1.89], [8.68, 6.21, 2.2], [3.82, 4.94, 7.63], [7.46, 0.94, 7.35], [1.4, 4.69, 1.5], [4.89, 9.53, 1.26], [7.01, 9.6, 9.61], [3.36, 2.57, 4.75], [0.76, 6.52, 3.03], [1.14, 0.11, 2.78], [4.02, 4.63, 10.43], [2.75, 2.5, 9.51], [2.51, 7.12, 8.81], [7.73, 6.46, 10.03], [6.79, 6.84, 4.16], [4.2, 8.71, 4.13], [8.32, 3.68, 3.64], [9.06, 0.7, 3.85], [4.05, 9.91, 8.88], [6.66, 1.96, 4.69], [8.99, 8.67, 3.22], [0.95, 1.09, 7.84], [4.21, 8.0, 7.01], [6.36, 6.5, 6.97], [4.07, 1.88, 7.34], [1.44, 3.76, 6.95], [0.87, 1.52, 4.79], [6.64, 9.95, 3.55], [9.67, 10.37, 5.99], [7.56, 8.62, 5.77], [1.69, 0.2, 0.01], [6.91, 3.83, 1.13], [5.36, 1.96, 10.04], [4.52, 6.16, 5.0], [3.99, 0.73, 2.82], [6.5, 4.02, 8.95], [9.5, 10.57, 1.14], [8.86, 7.11, 7.43], [0.05, 2.45, 10.26], [8.18, 1.79, 9.97], [7.41, 8.66, 1.36], [5.03, 7.46, 10.05], [2.8, 10.51, 6.22], [0.76, 8.87, 4.5], [9.29, 4.51, 0.52], [1.02, 6.2, 6.82], [2.73, 7.02, 0.8], [5.56, 10.16, 6.14]], "Y": [[2.39, 8.4, 5.78], [3.86, 0.69, 0.37], [9.01, 8.43, 10.3]]}}, "density": {"method": "The volume that VASP's r²SCAN+rVV10 gave after the learned potential's quench.", "known_error": "It was 4% from the measured density (root mean square) in 45 oxide glasses and dense films.", "g_per_cm3": 4.92}, "thermal_conductivity": {"method": "Calculated by the harmonic theory of Allen and Feldman, in r²SCAN+rVV10 without spin, by our plane-wave PAW DFT code. That relaxed the cell's atoms again at its volume, to 0.003 eV/Å, and found its force constants by perturbation theory, at 500 eV and Γ. They were interpolated to 4×4×4 wavevectors, with the long-ranged forces of the Born charges. A mode's diffusivity sums its couplings to the others by the heat flux, and we gave that sum's delta function a Gaussian's standard deviation of 1.4 meV, which is four spacings of the lower half of the modes. The modes have Bose–Einstein statistics, and the structure is frozen at every temperature. Anharmonicity, the long free paths of sound waves, any electrons' heat and a film's interfaces are left out.", "known_error": "It usually reads low, and it failed its check on films. For about 55 bulk oxide glasses at room temperature, it gave a median 0.8 of the measured value, and 0.65 to 1.1 for eight in ten. About a quarter of those were measured as diffusivities, which we multiplied by our own heat capacities. For 19 oxide and nitride films the median was 0.8 too, but that range was 0.5 to 1.6, and it predicted the changes between one laboratory's films no better than assuming none. In–Zn and In–Ga–Zn oxides read 0.45 to 0.75, and no oxide of Hf or Zr could be checked. Other temperatures are nearly unchecked, and the cold values can be much lower still, as Si₃N₄'s was at 100 K.", "at_300_k_w_per_m_k": 1.04, "along_x_y_and_z_at_300_k_w_per_m_k": [1.06, 1.01, 1.04], "by_temperature_w_per_m_k": {"100 K": 0.406, "150 K": 0.63, "200 K": 0.806, "250 K": 0.939, "300 K": 1.04, "400 K": 1.17, "500 K": 1.24, "600 K": 1.28}}, "dielectric_response": {"method": "Perturbation theory in r²SCAN+rVV10 by our DFT code, on a shifted 2×2×2 mesh, with the ions' part from the harmonic modes at Γ. One soft mode can dominate that part in a cell.", "known_error": "These weren't themselves checked against measurements. In 356 oxide cells both constants were a median 2% above those of a method in VASP, whose static constant erred by about 25% against measured oxides. That one was 1.6 to 1.8 times too high for five of nine films with much La or Zr, and only 0.4 to 0.6 of the four highest measured constants, those of Nb₂O₅, SrTa₂O₆, LaLuO₃ and a bismuth borate.", "electronic_dielectric_constant": 3.25, "static_dielectric_constant": 11.1, "mean_born_charges_e": {"Al": 2.82, "Hf": 4.65, "O": -2.03, "Y": 3.69}}, "run_times": ["r²SCAN+rVV10 relaxation, perturbation theory with a field and Allen–Feldman sums in our DFT code (104 atoms): 502 s on 16 vCPUs (AMD EPYC)."]}